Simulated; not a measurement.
{"material": "amorphous Si₇₇Sr₁₄Mg₉ oxide", "nominal_atomic_percent": {"Mg": 3.25, "O": 63.9, "Si": 27.8, "Sr": 5.05}, "how_its_cells_were_made": "The learned potential PET-MAD-S 1.6 cooled 6 melts of about 100 atoms (starting temperature 4100 to 4400 K) at 89 to 97 K/ps, with its pressure corrected to DFT's, to 45% of their starting temperature, and then to 300 K in a few ps. VASP, in r²SCAN+rVV10 without spin, then relaxed each glass's atoms and volume at 0 K. Springs kept the hot anions from pairing. So fast a quench leaves more disorder than a real glass has, and the composition may really crystallise or unmix.", "cell": "Number 5 of 6. One cell's values scatter about the glass's.", "atoms_in_the_cell": {"Mg": 3, "O": 64, "Si": 28, "Sr": 5}, "structure": {"method": "A learned potential's quench, last relaxed in r²SCAN+rVV10 by our DFT code.", "cubic_cell_side_angstrom": 11.041, "positions_angstrom": {"Mg": [[4.34, 0.21, 2.98], [2.26, 1.61, 8.41], [0.61, 0.59, 5.11]], "O": [[0.85, 6.37, 1.94], [4.96, 4.48, 2.1], [5.09, 1.99, 2.63], [4.71, 5.26, 8.45], [5.39, 7.52, 9.69], [8.31, 5.54, 2.02], [9.05, 3.15, 6.38], [5.86, 2.89, 0.22], [8.09, 7.5, 6.18], [1.4, 9.76, 5.52], [9.8, 5.59, 4.21], [8.35, 2.76, 10.88], [5.01, 10.21, 1.38], [7.01, 8.88, 0.36], [10.47, 4.06, 2.23], [7.36, 5.07, 6.66], [6.55, 1.55, 9.13], [3.46, 6.65, 2.46], [3.14, 3.05, 4.63], [8.93, 0.95, 7.71], [5.6, 6.89, 1.17], [10.09, 5.37, 6.82], [3.38, 2.85, 0.63], [3.7, 9.74, 4.07], [10.05, 8.95, 5.85], [0.62, 3.93, 5.06], [2.28, 8.28, 0.69], [10.64, 2.73, 9.87], [8.69, 4.22, 8.75], [5.77, 7.22, 7.12], [6.14, 10.75, 3.99], [0.94, 6.53, 5.49], [7.15, 0.55, 0.5], [5.87, 10.86, 7.17], [8.24, 3.37, 3.51], [1.05, 1.83, 3.57], [4.74, 1.2, 5.41], [2.41, 5.31, 7.08], [6.2, 6.29, 4.65], [8.78, 9.41, 8.09], [5.57, 10.32, 9.82], [7.25, 1.53, 5.61], [9.56, 7.62, 1.1], [0.08, 10.47, 7.67], [9.91, 0.13, 9.96], [1.39, 0.88, 9.92], [1.02, 7.97, 7.47], [1.25, 4.33, 0.24], [1.95, 4.19, 2.72], [1.66, 8.29, 3.35], [10.96, 10.67, 3.12], [3.93, 0.83, 8.73], [2.71, 3.67, 9.19], [3.64, 5.39, 0.05], [7.64, 10.04, 5.71], [3.29, 7.42, 8.04], [3.07, 7.72, 5.58], [7.65, 6.45, 10.64], [9.77, 5.09, 10.93], [2.39, 0.27, 1.95], [9.79, 0.96, 5.2], [2.09, 1.42, 6.4], [11.0, 1.26, 1.09], [4.0, 3.17, 7.02]], "Si": [[5.45, 0.41, 8.61], [2.09, 7.46, 1.99], [0.9, 0.65, 2.33], [0.79, 4.77, 1.73], [9.66, 10.75, 8.42], [8.78, 4.49, 7.18], [2.18, 6.96, 6.78], [8.77, 1.59, 6.23], [8.53, 9.01, 6.51], [6.99, 1.94, 10.64], [11.0, 1.26, 10.5], [4.76, 6.9, 8.34], [6.17, 10.28, 0.29], [2.51, 8.88, 4.62], [6.43, 7.44, 10.91], [6.26, 0.17, 5.58], [9.14, 4.59, 3.03], [9.39, 3.75, 10.12], [6.8, 6.51, 6.1], [3.49, 2.06, 5.9], [1.67, 3.28, 4.01], [0.38, 9.2, 6.7], [4.4, 5.84, 1.42], [2.75, 4.04, 10.79], [10.92, 5.35, 5.42], [4.81, 2.97, 1.43], [8.9, 6.27, 0.65], [3.46, 4.41, 7.9]], "Sr": [[8.49, 0.97, 3.08], [10.28, 8.18, 3.25], [5.99, 3.67, 4.44], [3.0, 10.28, 10.8], [5.58, 8.37, 3.4]]}}, "density": {"method": "The volume that VASP's r²SCAN+rVV10 gave after the learned potential's quench.", "known_error": "It was 4% from the measured density (root mean square) in 45 oxide glasses and dense films.", "g_per_cm3": 2.86}, "thermal_conductivity": {"method": "Calculated by the harmonic theory of Allen and Feldman, in r²SCAN+rVV10 without spin, by our plane-wave PAW DFT code. That relaxed the cell's atoms again at its volume, to 0.003 eV/Å, and found its force constants by perturbation theory, at 500 eV and Γ. They were interpolated to 4×4×4 wavevectors, with the long-ranged forces of the Born charges. A mode's diffusivity sums its couplings to the others by the heat flux, and we gave that sum's delta function a Gaussian's standard deviation of 1.4 meV, which is four spacings of the lower half of the modes. The modes have Bose–Einstein statistics, and the structure is frozen at every temperature. Anharmonicity, the long free paths of sound waves, any electrons' heat and a film's interfaces are left out.", "known_error": "It usually reads low, and it failed its check on films. For about 55 bulk oxide glasses at room temperature, it gave a median 0.8 of the measured value, and 0.65 to 1.1 for eight in ten. About a quarter of those were measured as diffusivities, which we multiplied by our own heat capacities. For 19 oxide and nitride films the median was 0.8 too, but that range was 0.5 to 1.6, and it predicted the changes between one laboratory's films no better than assuming none. In–Zn and In–Ga–Zn oxides read 0.45 to 0.75, and no oxide of Hf or Zr could be checked. Other temperatures are nearly unchecked, and the cold values can be much lower still, as Si₃N₄'s was at 100 K.", "at_300_k_w_per_m_k": 0.834, "along_x_y_and_z_at_300_k_w_per_m_k": [0.822, 0.849, 0.831], "by_temperature_w_per_m_k": {"100 K": 0.411, "150 K": 0.573, "200 K": 0.688, "250 K": 0.771, "300 K": 0.834, "400 K": 0.92, "500 K": 0.975, "600 K": 1.01}}, "dielectric_response": {"method": "Perturbation theory in r²SCAN+rVV10 by our DFT code, on a shifted 2×2×2 mesh, with the ions' part from the harmonic modes at Γ. One soft mode can dominate that part in a cell.", "known_error": "These weren't themselves checked against measurements. In 356 oxide cells both constants were a median 2% above those of a method in VASP, whose static constant erred by about 25% against measured oxides. That one was 1.6 to 1.8 times too high for five of nine films with much La or Zr, and only 0.4 to 0.6 of the four highest measured constants, those of Nb₂O₅, SrTa₂O₆, LaLuO₃ and a bismuth borate.", "electronic_dielectric_constant": 2.45, "static_dielectric_constant": 6.82, "mean_born_charges_e": {"Mg": 2.07, "O": -1.68, "Si": 3.18, "Sr": 2.44}}, "run_times": ["r²SCAN+rVV10 relaxation, perturbation theory with a field and Allen–Feldman sums in our DFT code (100 atoms): 436 s on 16 vCPUs (AMD EPYC)."]}